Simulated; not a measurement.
{"formula": "CaScO(BO3)", "space_group": "Pnma", "property": "Seebeck coefficient against doping and temperature", "of": {"carriers": "electrons"}, "method": {"name": "Boltzmann equation at a constant relaxation time, on r²SCAN's bands with spin–orbit coupling", "program": "The DFT code and BoltzTraP2 26.3.1", "known_error": "In our only tests with gaps over 1 eV in r²SCAN, on three oxides and TiCoSb, whose gaps reach 2.2 eV, it fell short of all 14 measured coefficients, typically by a third. Our checks add no k-points between the lines that a note describes, so a value can occasionally be off by several times what they show, above all where many bands cross near an edge, as in a supercell."}, "notes": ["Each mass is that of one parabolic band with as many electrons and the same conductivity or Seebeck coefficient.", "The values without an axis are for grains of all orientations side by side.", "While one sign of carrier conducts, the coefficient depends on how the relaxation time changes with energy, and not on its length. The second set of values has scattering in proportion to the density of states, which in doped crystals missed measurements by more, nearly always falling short, and sometimes had the wrong sign.", "The highest power factor is sought among the dopings of 10¹⁷ to 10²¹ per cm³ that give the coefficient the carriers' own sign, and leave the Fermi level within 0.5 eV of the gap.", "Doping only moves the Fermi level in the static crystal's bands, which is crude at 10²¹ per cm³. Phonon drag and polarons are left out, and whether the crystal can be so doped or so heated isn't calculated.", "The remaining notes are on the crystal's structure and ground state.", "The gap in r²SCAN is typically 20 to 30% too narrow, by our tests."], "structure": {"cell": {"a": 10.273, "b": 3.349, "c": 9.386}, "sites": [["Ca", "4c", 0.089, 0.25, 0.1563], ["Sc", "4c", 0.1085, 0.25, 0.5733], ["B", "4c", 0.1967, 0.25, 0.8649], ["O", "4c", 0.0028, 0.25, 0.3839], ["O", "4c", 0.0636, 0.25, 0.8751], ["O", "4c", 0.2577, 0.25, 0.7339], ["O", "4c", 0.2682, 0.25, 0.9897]], "relaxed_in": "r²SCAN", "starting_structure": "a measured one from the Crystallography Open Database"}, "values": {"net_doping_per_cm3": [1e+18, 1e+19, 1e+20, 1e+21], "seebeck_coefficient_microvolt_per_K": {"300 K": [-646, -448, -254, -80], "600 K": [-721, -523, -325, -133], "900 K": [-767, -568, -370, -176]}, "seebeck_coefficient_with_scattering_by_density_of_states_microvolt_per_K": {"300 K": [-585, -387, -194, -40], "600 K": [-673, -475, -278, -90], "900 K": [-723, -525, -327, -133]}, "seebeck_coefficient_by_axis_microvolt_per_K": {"a": {"300 K": [null, null, null, null], "600 K": [-703, null, -308, null], "900 K": [-774, -576, -379, -198]}, "b": {"300 K": [-657, -459, -266, -90], "600 K": [-727, -528, -330, -134], "900 K": [-767, -569, -370, -174]}, "c": {"300 K": [-606, -408, -211, -24], "600 K": [-693, -495, -298, -120], "900 K": [-758, -560, -363, -179]}}, "conductivity_over_relaxation_time_1e18_per_ohm_m_s": {"300 K": [0.0088, 0.087, 0.84, 6.0], "600 K": [0.0052, 0.052, 0.51, 4.0], "900 K": [0.0034, 0.034, 0.34, 2.8]}, "conductivity_over_relaxation_time_by_axis_1e18_per_ohm_m_s": {"a": {"300 K": [null, null, null, null], "600 K": [0.0012, null, 0.12, 0.81], "900 K": [0.00079, 0.0079, 0.078, 0.64]}, "b": {"300 K": [0.02, 0.2, 1.9, 15], "600 K": [0.013, 0.13, 1.3, 10], "900 K": [0.0085, 0.085, 0.83, 7.1]}, "c": {"300 K": [0.0037, 0.036, 0.33, 1.4], "600 K": [0.0016, 0.016, 0.15, 1.0], "900 K": [0.00096, 0.0096, 0.094, 0.75]}}, "fermi_level_above_the_conduction_band_bottom_eV": {"300 K": [-0.13, -0.07, -0.01, 0.08], "600 K": [-0.33, -0.22, -0.1, 0.04], "900 K": [-0.56, -0.38, -0.2, -0.01]}, "conductivity_mass_in_electron_masses": {"300 K": [3.2, 3.2, 3.4, 4.7], "600 K": [5.4, 5.4, 5.6, 7.1], "900 K": [8.2, 8.3, 8.4, 10]}, "seebeck_mass_in_electron_masses": {"300 K": [3.2, 3.2, 3.2, 2.8], "600 K": [2.9, 2.9, 2.9, 2.6], "900 K": [2.8, 2.8, 2.8, 2.6]}, "highest_power_factor_over_relaxation_time_1e10_W_per_m_K2_s": {"300 K": 6.5, "600 K": 8.2, "900 K": 8.9}, "doping_at_that_power_factor_per_cm3": {"300 K": 3e+20, "600 K": 5e+20, "900 K": 8e+20}, "seebeck_coefficient_at_that_power_factor_microvolt_per_K": {"300 K": -172, "600 K": -190, "900 K": -195}, "gap_of_these_bands_eV": 4.83}, "ground_state": {"method": "r²SCAN", "program": "dft", "energy_above_hull_meV_per_atom": 0, "magnetic_order": "none"}, "notes_on_the_results": {"notes": ["The bands have a gap of 4.83 eV, against a gap of 4.83 eV without spin–orbit coupling.", "Within 0.3 eV of their bottom, the conduction bands have minima at Γ (one valley), at the zone-boundary point k = (0.5, 0, 0) (one valley, 0.05 eV higher) and at the zone-boundary point k = (0, 0, 0.5) (one valley, 0.07 eV higher). Here k is in the reciprocal axes of the conventional cell. Valleys with a barrier of under 15 meV between them count as one. Where two bands cross, the interpolation can make the crossing look like a valley.", "The sums count the calculated bands' states within 1.2 eV of the band edges, with BoltzTraP2's limit on the Fermi function's argument (fd._FD_XMAX) set to 60. For the second set, our script finds the mean squared velocity at each energy in bins of 0.005 meV, on up to eight randomly shifted k-meshes.", "BoltzTraP2 interpolated the bands from 231 k-points that symmetry leaves distinct, and misses further points near the edges by about 1 meV. The crystal's lattice planes lie up to 10.3 Å apart, so each k-point near a band edge was put on a line of 12 across the zone, at right angles to those planes. As a check, the sums were repeated with lines of half as many, and with a Fourier series that is smoother from one line to the next, each time with other random shifts. That changes the given tables of Seebeck coefficients and conductivities by 5% or less, with a coefficient's size taken as at least 86 μV/K and at most 500. Any that it changes by over 5%, or doesn't give, is null, as is an axis's coefficient wherever its conductivity is. So is any mass or power factor that rests on one, or itself changes by over 10%, or whose best doping isn't settled."]}, "run_times": {"this_property": ["r²SCAN+SOC single point with band energies, 3 runs (28 atoms, 32 k-points): from 37 s (bands at 32 k-points) to 2.8 min (bands at 155 k-points) on 16 vCPUs, summing to 4.8 min.", "BoltzTraP2, band interpolation and Boltzmann transport, 3 runs (28 atoms, 24 bands): from 23 s (231 irreducible k-points) to 25 s (124 irreducible k-points) on 4 vCPUs (AMD EPYC), summing to 72 s.", "BoltzTraP2, band interpolation and search for valleys (28 atoms, 24 bands, 82 irreducible k-points): 2 s on 4 vCPUs (Intel Xeon).", "Together these used 81 vCPU-minutes."]}}